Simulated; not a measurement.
{"material": "amorphous SiO₂/largely crystalline HfO₂ with an oxide layer of 50% Ca and 50% Ga", "family": "dipole layers between amorphous silica and largely crystalline hafnia", "design": {"dopant": "Ca", "codopant": "Ga", "share": 50}, "added_cations_1e14_per_cm2": {"Ca": 3.63, "Ga": 3.63}, "method": "Learned potentials made this structure. NEP89 quenched the two films, and PET-MAD relaxed them, and then, with every mass set to 25 u, melted the middle of the stack at 5000 K, held it at 3200 K for 4.5 ps, cooled it to 1400 K in 9 ps and then to 100 K, and relaxed it. r²SCAN at 500 eV (PAW, Γ point, dipole correction) then relaxed it for up to 12 steps, towards 0.12 eV/Å. Atoms tagged 0 stayed where the potentials put them, and those tagged 2 moved as one body. The undoped stacks' and crystalline oxides' values were calculated beforehand in the DFT code, with the same PAW files. A threshold shift is the vacuum step of a blank, which is the same stack with a layer of HfO₂, less this stack's.", "check_against_measurements": "This method missed its check: for six elements, differences between mean shifts were 0.32 V off, where 0.25 was allowed and predicting no change gives 0.44. That supports a large change's direction, and not its size. The other quantities are unchecked. No measured shift was compared for Ca. No measured shift was compared for Ga.", "limits": "There is no silicon channel, gate metal or fixed charge, and the layer was put at the interface by hand. The potentials have no explicit long-range electrostatics. PET-MAD's energies favour large dipoles more than r²SCAN's do, so it probably exaggerates differences between layers. The slab's free faces can set its gap. The melt's height is fixed by an assumed volume for each oxide, which the added thickness mostly repeats.", "note": "This is one small glass. Its step scatters from glass to glass by 0.6 to 1.2 V, depending on the layer, so only the mean of many is a prediction. A state's shares are as the DFT code divides it among the atoms, and another division would give other shares.", "zero_of_the_shifts": "The blank only adds HfO₂ to HfO₂, which should shift nothing, yet its vacuum step lies 0.26 ± 0.05 V from that of the stack with no layer, for an unknown cause. So the zero of these shifts is unsure by about that much, and those from the blank were mostly more negative than the measured ones.", "threshold_shift_of_all_cells_V": {"mean": -0.454, "standard_error": 0.081, "cells": 127, "mean_from_the_stack_with_no_layer": -0.193}, "r2SCAN": {"vacuum_step_hafnia_less_silica_eV": -0.681, "slab_gap_eV": 3.955, "highest_filled_state_shares": {"Si": 0.0, "O": 0.95, "Hf": 0.05, "Ca": 0.0, "Ga": 0.0}, "lowest_empty_state_shares": {"Si": 0.04, "O": 0.57, "Hf": 0.06, "Ca": 0.06, "Ga": 0.27}, "threshold_shift_V": -1.411, "largest_force_left_eV_per_angstrom": 0.097, "dopants": {"Ca": {"effective_coordination_number": 4.38, "oxygen_bond_angstrom": 2.318, "share_of_its_oxygens_on_Si": 0.57, "share_of_its_oxygens_on_Hf": 0.29}, "Ga": {"effective_coordination_number": 3.91, "oxygen_bond_angstrom": 1.854, "share_of_its_oxygens_on_Si": 0.17, "share_of_its_oxygens_on_Hf": 0.58}}, "Si_O_Si_bridges": 43, "oxygens_on_one_Si": 10, "O_O_bonds": 0}, "structure_from_the_learned_potentials": {"cell_angstrom": [10.5, 10.5, 29.0], "elements": "Si O Si Si Si O O O O Si O O Si O O O O O Si O O Si O O Si Si O Si O Si O O O O Si O O Si O Si O O O Si Si O Si Si Si O Si O O O Si O O O O O O O O Si O O O O O Si O O O Hf Hf Hf Hf Hf Hf O Hf O Hf O O O O O Hf Hf O O O O Hf O O O Hf O O O O O Hf O O O O Hf Hf Hf Hf O O O O O O O O Hf O Hf O O O Hf O O O O Hf O O O O Hf O Hf O O Hf O O Ca Ca O Ga Ga Ca Ca Ga O O O O O O O O Ga", "tags": "111101100011101111100011001001100010010001111001001111000110010000110111121221211111212122211222211112121211212212112211112112211122112222221222111111111111111111", "positions_angstrom": [[9.022, 8.77, 11.957], [6.529, 8.097, 10.153], [5.34, 8.507, 11.185], [2.286, 7.371, 9.705], [8.864, 7.868, 6.57], [0.037, 9.296, 12.371], [1.536, 6.207, 10.546], [5.533, 2.681, 6.908], [7.373, 4.471, 6.268], [2.384, 2.802, 9.123], [3.327, 9.914, 15.037], [9.234, 3.934, 10.568], [4.678, 5.481, 11.94], [10.433, 10.126, 8.799], [5.956, 0.992, 10.821], [9.175, 1.435, 10.023], [9.128, 8.211, 10.431], [3.433, 1.721, 9.916], [7.925, 7.518, 9.61], [9.747, 3.645, 5.619], [7.304, 3.575, 8.712], [9.928, 2.061, 5.999], [5.605, 4.642, 12.965], [8.2, 10.198, 11.969], [4.35, 5.27, 9.028], [6.373, 3.944, 7.418], [2.146, 8.672, 10.68], [0.784, 9.171, 7.786], [3.167, 4.187, 8.908], [1.699, 6.021, 12.166], [0.489, 5.2, 12.774], [6.188, 0.344, 5.889], [8.029, 0.079, 7.734], [1.421, 7.861, 8.472], [1.645, 8.929, 12.194], [2.064, 2.247, 7.66], [4.922, 0.519, 8.242], [6.67, 0.314, 12.162], [10.311, 8.581, 6.65], [8.949, 4.845, 6.4], [3.718, 6.763, 9.107], [3.22, 3.689, 17.673], [8.468, 7.577, 12.876], [8.505, 4.538, 9.257], [4.653, 0.613, 9.848], [1.906, 10.106, 7.103], [2.13, 1.106, 6.527], [10.128, 2.543, 10.797], [5.07, 1.144, 6.742], [5.334, 5.141, 7.759], [2.802, 0.634, 14.08], [3.834, 1.828, 13.662], [4.419, 9.546, 10.314], [7.932, 5.917, 9.903], [7.746, 10.481, 6.129], [3.649, 1.097, 5.943], [9.071, 6.394, 5.895], [5.092, 4.989, 10.439], [6.73, 1.316, 13.413], [9.815, 1.931, 7.628], [0.899, 1.515, 5.528], [2.395, 10.232, 12.745], [9.45, 4.824, 7.958], [9.256, 0.728, 8.567], [8.181, 7.773, 8.055], [7.981, 8.925, 5.689], [3.102, 5.163, 12.291], [10.289, 2.327, 12.356], [8.751, 1.072, 5.412], [4.462, 9.505, 16.101], [4.772, 7.138, 11.868], [1.043, 2.845, 10.021], [8.262, 10.079, 14.941], [7.045, 9.132, 23.159], [5.298, 7.593, 18.109], [8.795, 6.548, 22.06], [5.293, 1.296, 22.058], [3.443, 5.048, 19.43], [5.293, 6.545, 22.062], [5.259, 8.991, 19.663], [7.038, 4.903, 19.444], [7.214, 3.626, 17.759], [8.93, 2.27, 18.238], [1.8, 6.173, 19.93], [1.792, 10.426, 23.529], [8.795, 3.748, 19.684], [0.048, 5.139, 21.581], [1.797, 9.07, 19.353], [0.044, 9.134, 23.16], [1.793, 6.546, 22.065], [0.041, 10.388, 21.576], [1.816, 1.049, 19.976], [3.52, 1.2, 18.076], [3.542, 10.383, 21.574], [0.044, 3.882, 23.162], [7.045, 2.409, 21.77], [1.792, 2.732, 23.586], [5.237, 6.278, 19.862], [7.098, 1.004, 15.432], [7.027, 8.774, 17.885], [6.971, 6.254, 17.893], [8.795, 7.983, 23.587], [3.868, 9.116, 17.58], [5.293, 10.424, 23.531], [7.071, 10.149, 19.406], [0.045, 7.664, 21.77], [1.817, 3.689, 19.799], [3.534, 4.318, 14.887], [8.792, 10.425, 23.535], [3.495, 10.102, 19.409], [8.795, 1.296, 22.06], [3.544, 9.132, 23.158], [0.187, 10.146, 19.531], [1.794, 7.986, 23.588], [0.119, 0.949, 18.0], [7.114, 1.088, 17.886], [7.046, 10.382, 21.574], [3.543, 7.658, 21.773], [9.226, 7.564, 16.208], [9.021, 9.023, 19.364], [3.766, 6.187, 17.66], [5.304, 2.215, 18.148], [0.044, 2.416, 21.767], [1.76, 2.325, 18.355], [8.677, 5.105, 15.078], [7.045, 7.659, 21.771], [8.791, 5.174, 23.532], [8.645, 7.447, 18.155], [5.849, 9.407, 12.453], [8.694, 6.29, 19.937], [5.294, 2.732, 23.584], [3.54, 5.131, 21.578], [0.088, 4.901, 19.489], [5.412, 1.049, 19.818], [7.042, 5.133, 21.576], [3.543, 2.409, 21.771], [5.292, 5.174, 23.534], [3.543, 3.881, 23.162], [8.796, 2.733, 23.588], [1.791, 1.298, 22.056], [5.247, 3.736, 19.43], [5.294, 7.983, 23.585], [7.044, 3.88, 23.16], [1.794, 5.175, 23.541], [1.247, 5.244, 15.653], [1.572, 3.536, 13.956], [8.791, 5.288, 12.666], [6.108, 3.02, 15.46], [10.144, 5.957, 16.047], [7.687, 3.878, 15.961], [7.456, 8.023, 14.914], [9.97, 0.678, 13.862], [2.945, 5.092, 16.388], [8.759, 1.02, 19.906], [5.374, 0.352, 16.191], [1.859, 7.48, 12.908], [10.211, 6.078, 17.923], [0.105, 3.473, 17.907], [5.332, 8.146, 15.881], [1.466, 1.325, 14.662], [8.664, 2.244, 16.007], [4.853, 3.334, 14.141]]}, "structure_after_r2SCAN": {"cell_angstrom": [10.5, 10.5, 29.0], "elements": "Si O Si Si Si O O O O Si O O Si O O O O O Si O O Si O O Si Si O Si O Si O O O O Si O O Si O Si O O O Si Si O Si Si Si O Si O O O Si O O O O O O O O Si O O O O O Si O O O Hf Hf Hf Hf Hf Hf O Hf O Hf O O O O O Hf Hf O O O O Hf O O O Hf O O O O O Hf O O O O Hf Hf Hf Hf O O O O O O O O Hf O Hf O O O Hf O O O O Hf O O O O Hf O Hf O O Hf O O Ca Ca O Ga Ga Ca Ca Ga O O O O O O O O Ga", "tags": "111101100011101111100011001001100010010001111001001111000110010000110111121221211111212122211222211112121211212212112211112112211122112222221222111111111111111111", "positions_angstrom": [[9.038, 8.802, 11.896], [6.573, 8.135, 10.153], [5.388, 8.545, 11.19], [2.298, 7.385, 9.692], [8.864, 7.868, 6.57], [0.04, 9.315, 12.334], [1.533, 6.241, 10.532], [5.533, 2.681, 6.908], [7.373, 4.471, 6.268], [2.384, 2.802, 9.123], [3.35, 9.827, 14.841], [9.242, 3.931, 10.559], [4.722, 5.512, 11.931], [10.433, 10.126, 8.799], [5.975, 1.032, 10.759], [9.179, 1.448, 10.013], [9.19, 8.199, 10.386], [3.426, 1.723, 9.913], [7.953, 7.523, 9.611], [9.747, 3.645, 5.619], [7.304, 3.575, 8.712], [9.928, 2.061, 5.999], [5.674, 4.657, 12.922], [8.207, 10.206, 11.825], [4.35, 5.27, 9.028], [6.373, 3.944, 7.418], [2.171, 8.703, 10.641], [0.784, 9.171, 7.786], [3.167, 4.187, 8.908], [1.723, 6.074, 12.146], [0.505, 5.243, 12.718], [6.188, 0.344, 5.889], [8.029, 0.079, 7.734], [1.421, 7.861, 8.472], [1.644, 8.972, 12.141], [2.064, 2.247, 7.66], [4.922, 0.519, 8.242], [6.718, 0.363, 12.08], [10.311, 8.581, 6.65], [8.949, 4.845, 6.4], [3.718, 6.763, 9.107], [3.355, 3.654, 17.426], [8.452, 7.598, 12.777], [8.505, 4.536, 9.254], [4.655, 0.627, 9.842], [1.906, 10.106, 7.103], [2.13, 1.106, 6.527], [10.138, 2.543, 10.788], [5.07, 1.144, 6.742], [5.334, 5.141, 7.759], [2.9, 0.638, 13.972], [4.0, 1.73, 13.489], [4.446, 9.562, 10.32], [7.941, 5.918, 9.908], [7.746, 10.481, 6.129], [3.649, 1.097, 5.943], [9.071, 6.394, 5.895], [5.11, 5.005, 10.426], [6.834, 1.414, 13.285], [9.815, 1.931, 7.628], [0.899, 1.515, 5.528], [2.338, 10.324, 12.639], [9.45, 4.824, 7.958], [9.256, 0.728, 8.567], [8.181, 7.773, 8.055], [7.981, 8.925, 5.689], [3.136, 5.231, 12.257], [10.337, 2.319, 12.343], [8.751, 1.072, 5.412], [4.523, 9.387, 15.847], [4.844, 7.166, 11.867], [1.043, 2.855, 10.009], [8.343, 10.052, 14.736], [7.158, 9.088, 22.884], [5.402, 7.541, 17.88], [8.908, 6.504, 21.785], [5.406, 1.252, 21.783], [3.558, 4.998, 19.173], [5.406, 6.502, 21.786], [5.375, 8.965, 19.413], [7.176, 4.878, 19.192], [7.394, 3.602, 17.547], [9.06, 2.248, 17.997], [1.912, 6.125, 19.648], [1.905, 10.383, 23.254], [8.938, 3.707, 19.459], [0.161, 5.096, 21.306], [1.909, 9.037, 19.084], [0.158, 9.091, 22.885], [1.906, 6.502, 21.79], [0.154, 10.345, 21.301], [1.928, 1.011, 19.69], [3.649, 1.163, 17.784], [3.655, 10.34, 21.299], [0.158, 3.839, 22.887], [7.158, 2.365, 21.495], [1.905, 2.689, 23.31], [5.356, 6.245, 19.605], [7.198, 0.956, 15.283], [7.119, 8.742, 17.598], [7.078, 6.22, 17.623], [8.908, 7.94, 23.312], [3.966, 9.054, 17.347], [5.406, 10.381, 23.256], [7.168, 10.125, 19.126], [0.158, 7.621, 21.495], [1.943, 3.63, 19.521], [3.597, 4.204, 14.705], [8.905, 10.382, 23.26], [3.607, 10.075, 19.14], [8.908, 1.253, 21.784], [3.658, 9.088, 22.883], [0.304, 10.106, 19.257], [1.907, 7.942, 23.313], [0.227, 0.902, 17.718], [7.214, 1.06, 17.572], [7.159, 10.338, 21.299], [3.656, 7.615, 21.498], [9.356, 7.58, 15.978], [9.125, 9.006, 19.079], [3.875, 6.152, 17.424], [5.395, 2.227, 17.862], [0.157, 2.373, 21.492], [1.881, 2.278, 18.063], [8.744, 5.106, 14.894], [7.158, 7.615, 21.496], [8.904, 5.131, 23.256], [8.748, 7.419, 17.905], [5.882, 9.476, 12.44], [8.794, 6.268, 19.669], [5.407, 2.689, 23.309], [3.653, 5.088, 21.303], [0.22, 4.852, 19.223], [5.536, 1.032, 19.531], [7.155, 5.089, 21.301], [3.656, 2.366, 21.496], [5.405, 5.13, 23.259], [3.656, 3.837, 22.886], [8.909, 2.69, 23.312], [1.904, 1.254, 21.781], [5.372, 3.717, 19.155], [5.407, 7.94, 23.31], [7.157, 3.837, 22.884], [1.907, 5.132, 23.266], [1.358, 5.251, 15.432], [1.609, 3.546, 13.803], [8.803, 5.338, 12.553], [6.136, 2.968, 15.427], [10.256, 5.972, 15.799], [7.784, 3.842, 15.748], [7.497, 8.008, 14.804], [10.127, 0.709, 13.919], [3.047, 5.074, 16.159], [8.854, 0.988, 19.628], [5.478, 0.194, 15.873], [1.885, 7.537, 12.875], [10.285, 6.022, 17.666], [0.225, 3.432, 17.644], [5.349, 8.005, 15.632], [1.645, 1.4, 14.652], [8.799, 2.231, 15.733], [4.952, 3.247, 14.011]]}, "run_times": ["melt and quench of 2 cells with the learned potential PET-MAD, 64 runs (162 atoms): 1,924 to 5,153 s each on 4 vCPUs (AMD EPYC, Intel Xeon).", "r²SCAN relaxation, 127 runs (162 atoms): 104 to 951 s each on 16 vCPUs (AMD EPYC, Intel Xeon).", "HSE06 single point, 4 runs (162 atoms): 453 to 1,264 s each on 16 vCPUs (AMD EPYC, Intel Xeon)."]}